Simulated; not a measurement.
{"formula": "CaNi2P2", "space_group": "I4/mmm", "property": "Bader charges", "method": {"name": "r²SCAN, with Bader's analysis of the density", "program": "our DFT code", "known_error": "In our tests on over 100 crystals, our DFT code's and VASP's mean charges of an element differed by 0.01 e in the median, and by about 0.3 e at most, in perchlorates, where our DFT code's match a calculation with all the electrons."}, "notes": ["A Bader charge is not an oxidation state: in a salt it's usually smaller, and in an alloy it also counts how the atoms share the space.", "Our own script averages the atoms' charges, and gives any maximum of the density on a bond between two like atoms of a non-metal or metalloid to those atoms.", "Electrons between the atoms, as in an electride, count as an atom's unless the density has a maximum there."], "values": {"mean_charges_e": {"Ca": 1.37, "Ni": 0.02, "P": -0.71}, "mean_basin_volumes_Å3": {"Ca": 11.9, "Ni": 12.0, "P": 17.3}}, "structure": {"cell": {"a": 3.891, "c": 9.311}, "sites": [["Ca", "2a", 0, 0, 0], ["Ni", "4d", 0, 0.5, 0.25], ["P", "4e", 0, 0, 0.3751]], "relaxed_in": "r²SCAN", "starting_structure": "a calculated one from the Materials Project"}, "ground_state": {"method": "r²SCAN", "program": "our DFT code", "energy_above_hull_meV_per_atom": 0, "magnetic_order": "none"}, "run_times": {"this_property": ["Our DFT code, r²SCAN single point with Bader charges (5 atoms, 1,600 k-points): 10 s on 4 vCPUs (AMD EPYC)."]}}